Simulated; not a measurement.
{"property": "capture of carriers at a defect's level", "host": "monoclinic HfO₂", "formula": "HfO2", "space_group": "P2_1/c", "defect": "Zr on a site of Hf next to an interstitial Cu", "symbol": "Zr_Hf–Cu_i", "level": "(0/-1)", "series": ["Capture at the levels of Zr_Hf–Cu_i in monoclinic HfO₂", "Capture at the (0/-1) level of Zr_Hf in monoclinic HfO₂, alone and with a neighbouring defect", "Capture at the (0/-1) level of Cu_i in monoclinic HfO₂, alone and with a neighbouring defect"], "method": "Every value is calculated by DFT, and not measured, in our plane-wave PAW DFT code. Each is under its method's name: the screened hybrid HSE06; DD-r²SCAN, which is r²SCAN with a share of 1/ε∞ = 0.22 of unscreened exact exchange; the middle-range hybrid HISS; or plain r²SCAN, whose gap is too narrow. The cell has 144 sites, on r²SCAN's lattice, with one mean-value k-point and smooth cutoffs centred on 510 eV (HSE06 and HISS) and 540 eV (DD-r²SCAN and r²SCAN). Each charge's start came from a search of many sites, shapes and spins in r²SCAN and HSE06, on an earlier build. HSE06 relaxed those starts. To find two states that a downhill path joins, one charge's structure is then given the other charge and relaxed. Each method relaxed both states at those spins, and followed each along the line through the minima, with closed shells kept unpolarised. Lower electronic states were searched for at both minima's structures, and not at the other points. The points take a looser SCF tolerance than the default, which moved a test's energy by under 0.2 meV. Where the carrier leaves its orbital on the defect, the difference of the two curves is extended as a straight line. Levels have Kumagai and Oba's correction (Phys. Rev. B 89, 195205), and count from that method's own band edges. The ions beyond the cell are added, as a second vibration that a point charge displaces, to the relaxation energies, Huang–Rhys factors, light, barriers and cross-sections. Cross-sections follow Alkauskas, Yan and Van de Walle (Phys. Rev. B 90, 075202), on each method's anharmonic curves. All take HSE06's electron–phonon coupling with the bands within 26 meV of the edge, uncorrected for the cell's charge, and a point charge's Sommerfeld factor at HSE06's harmonic mean mass. That analysis is by our own code. There is no spin–orbit coupling, dispersion term, vibrational entropy or narrowing of the gap by vibrations.", "lab_check": {"result": "This kind missed most of the marks that were set before it was compared with measurements. Only its levels passed. The figures are HSE06's, mostly for Si, Ge and GaN, and no gate oxide or silicon nitride was checked.", "levels": "Passed in HSE06 and DD-r²SCAN, and missed in the other two. 55 of 57 were found, and missed by 0.13 eV on average (10% of the gap), and by up to 0.67. DD-r²SCAN's missed by 0.13, HISS's by 0.18 and r²SCAN's by 0.28. Differences within a host missed by 0.14 eV, which is 90% of their mean size, though those over 0.2 eV had the right sign in 93% of pairs. The only three in oxides (Ga₂O₃ and ZnO) were all about 0.4 eV too shallow (34 to 71% of their depth). HSE06's gaps of GaN and AlN are 8% too narrow, and the other hybrids' 5 to 16% too wide. Oxides' gaps may be further off.", "relaxation_energies": "Missed. 20 were too large by 0.17 eV on average (53% of the measured mean), as an offset and not a factor, and the other hybrids' were larger still. In GaN about 0.07 eV of that comes from how the measured ones are defined. Changes within a host were good to 28%, and those over 0.1 eV had the right sign in 96% of pairs. Ten phonon energies were 37% too low, largely as they leave out the ions beyond the cell.", "light": "Missed. All 16 energies were too low, by 0.45 eV on average (17%; DD-r²SCAN's missed by 12% and HISS's by 11%) and by up to 1.3 in ZnO, though changes over 0.2 eV within a host all had the right sign. Ten widths in GaN were within 11% on average, but their order was unreliable.", "cross_sections": "Missed badly. 30 of 44 got a value. The 16 that release under three times their relaxation energy were off by a median factor of 10, and by up to 10⁵. The other 14 were off by a median factor of about 6,000, and by up to 10¹⁰ or more, nearly all too low, as were all 7 at attractive centres.", "barriers": "Missed. The cross-sections' own had a value for only 11, which missed by 0.02 eV on average, or as much as their size. Of the 16 classical barriers on the curves, 8 were under 0.1 eV, and the rest were 0.12 to 2.3 eV. So a high barrier or a small cross-section here doesn't show that the real capture is slow."}, "known_error": "A random sample, of 69 levels of 25 defects, was repeated in HSE06 in a cell about twice as large, at one k-point. In gaps over 2 eV the levels moved by 0.3% of the gap on average, the relaxation energies by 1.5% of their mean and the barriers by 5% of theirs. In narrower gaps those were 1.3%, 7% and 27%, the last mostly in a few cases. Cross-sections typically moved under twofold, but at worst by over 10⁵ (in Ge). By the later, fuller set of those repeats, about one in nine distances between the minima, and one in seven Huang–Rhys factors, moved by 10% or more. Searching 26 crossings in all coordinates changed their barriers by about 20% of their mean, and lowered 5 by over 0.1 eV. In a small cell, VASP's HSE06 repeated 172 sums of the two relaxation energies to 0.3% of their mean in the wider gaps, and to 0.5% in the narrower. In one more it ended in another electronic state, and was 55% higher. A barrier that rests on an extended curve is rough. Searching 61 defects again, with three times the random moves, found a lower state at 7 of their 183 stable charges (4%).", "definitions": "Q is the mass-weighted distance along the straight line from the higher charge's minimum (x = 0) to the lower's (x = 1). A charge's relaxation energy is its energy at the other's structure above its own minimum. Its phonon energy is from the cell's curvature along Q about that minimum, and its Huang–Rhys factor counts the phonons in its relaxation. A barrier on the curves is the least classical energy at which the two states meet, with the carrier at its band's edge. Tunnelling or a crossing off the line can make a real activation energy far lower, and a repulsive centre's field adds to it. Marcus's is (released − λ)²/4λ, for the mean relaxation energy λ, where the two are within twofold. A capture is inverted if it releases more than the final charge's relaxation energy. Light's energies are vertical ones, between the level and that band's edge. They're given where they lie in the gap and both charges keep the carrier on the defect, and don't show that it glows. A width is at half height, for a Gaussian. It takes one vibration along the line for all those in the cell, and so is narrower than they would give wherever soft and stiff ones both take part. A cross-section is for direct capture by many phonons alone, into one final structure, and is the coefficient over √(3kT/m), with the density-of-states mass. It leaves out capture through excited or hydrogen-like states, other vibrations, Auger capture and light, so a real one can be far larger. The carrier is taken to be in its band, though many oxides trap holes by themselves. A host's atom between the sites, with an empty site beside it, has sometimes just swung aside by about 1 Å, with its bonds whole. A small v is a vacancy.", "notes_with_values_in_HSE06_unless_they_name_another_method": ["In this host HSE06 traps a hole with no defect, about 0.11 eV from its band's edge. So a defect binds one only by as much as its level is deeper than that.", "Some of these results are doubtful; see the notes after them."], "band_gap_eV": {"HSE06": 5.72, "DD-r²SCAN": 6.58, "HISS": 6.58, "r²SCAN": 4.59}, "level_above_valence_band_eV": {"HSE06": 4.66, "DD-r²SCAN": 5.18, "HISS": 5.4, "r²SCAN": 3.81}, "distance_between_the_minima_u½Å": {"HSE06": 2.51, "DD-r²SCAN": 2.52, "HISS": 2.55, "r²SCAN": 2.54}, "longest_move_of_an_atom_Å": {"HSE06": 0.15, "DD-r²SCAN": 0.15, "HISS": 0.15, "r²SCAN": 0.16}, "part_of_each_relaxation_energy_from_ions_beyond_the_cell_eV": 0.28, "states": [{"charge": 0, "net_spin_μB": 1, "structure_in_HSE06": "One Cu lies between the sites, with 4 O at 1.95 to 2.37 Å, 3 Hf at 2.57 to 2.74 Å and 1 Zr at 2.68 Å. One Zr lies on a 7-fold site of Hf, with 7 O at 2.09 to 2.27 Å and 1 Cu at 2.68 Å. Those two atoms are 2.68 Å apart.", "relaxation_energy_eV": {"HSE06": 0.99, "DD-r²SCAN": 1.02, "HISS": 1.06, "r²SCAN": 0.94}, "phonon_energy_meV": {"HSE06": 30, "DD-r²SCAN": 30, "HISS": 30, "r²SCAN": 28}, "Huang_Rhys_factor": {"HSE06": 27.0, "DD-r²SCAN": 28.0, "HISS": 29.0, "r²SCAN": 27.0}}, {"charge": -1, "net_spin_μB": 0, "structure_in_HSE06": "One Cu lies between the sites, with 4 O at 1.95 to 2.38 Å, 4 Hf at 2.55 to 2.81 Å and 1 Zr at 2.57 Å. One Zr lies on a 7-fold site of Hf, with 7 O at 2.11 to 2.29 Å and 1 Cu at 2.57 Å. Those two atoms are 2.57 Å apart.", "relaxation_energy_eV": {"HSE06": 0.95, "DD-r²SCAN": 0.99, "HISS": 1.02, "r²SCAN": 0.86}, "phonon_energy_meV": {"HSE06": 32, "DD-r²SCAN": 32, "HISS": 33, "r²SCAN": 30}, "Huang_Rhys_factor": {"HSE06": 24.0, "DD-r²SCAN": 25.0, "HISS": 26.0, "r²SCAN": 23.0}}], "electron_capture": {"reaction": "Zr_Hf–Cu_i(0) + e⁻ → Zr_Hf–Cu_i(-1)", "centre": "neutral", "energy_released_eV": {"HSE06": 1.06, "DD-r²SCAN": 1.4, "HISS": 1.18, "r²SCAN": 0.77}, "barrier_rests_on_an_extended_curve_in": "HSE06", "barrier_on_the_curves_eV": {"HSE06": 0.0, "DD-r²SCAN": 0.05, "HISS": 0.01, "r²SCAN": 0.0}, "Marcus's_barrier_eV": {"HSE06": 0.0, "DD-r²SCAN": 0.04, "HISS": 0.0, "r²SCAN": 0.0}, "emitted_light_eV": {"HSE06": 0.12, "DD-r²SCAN": 0.42, "HISS": 0.15}, "absorbed_light_that_frees_the_carrier_eV": {"HSE06": 2.05, "DD-r²SCAN": 2.42, "HISS": 2.24, "r²SCAN": 1.71}, "direct_multiphonon_cross_section_at_300_K_cm²": {"HSE06": 2.7e-14, "DD-r²SCAN": 8.7e-15, "HISS": 2.6e-14, "r²SCAN": 2.7e-14}, "its_range_among_the_hybrids_in_decades": 0.5, "in_HSE06": {"coupling_eV_per_u½Å": 0.04, "coupling_taken_at": "Zr_Hf–Cu_i(-1)", "Sommerfeld_factor_at_300_K": 1.0, "coefficient_at_300_K_cm³_per_s": 2.5e-07, "cross_section_cm²": {"150 K": 4e-14, "450 K": 2e-14}, "its_activation_energy_near_300_K_eV": -0.02}}, "hole_capture": {"reaction": "Zr_Hf–Cu_i(-1) + h⁺ → Zr_Hf–Cu_i(0)", "centre": "attractive", "energy_released_eV": {"HSE06": 4.66, "DD-r²SCAN": 5.18, "HISS": 5.4, "r²SCAN": 3.81}, "barrier_on_the_curves_eV": {"HSE06": "over 2.5", "DD-r²SCAN": "over 2.5", "HISS": "over 2.5", "r²SCAN": "over 2.5"}, "Marcus's_barrier_eV": {"HSE06": "over 2.5", "DD-r²SCAN": "over 2.5", "HISS": "over 2.5", "r²SCAN": 2.35}, "emitted_light_eV": {"HSE06": 3.67, "DD-r²SCAN": 4.16, "HISS": 4.34, "r²SCAN": 2.88}, "its_width_at_0_K_eV": {"HSE06": 0.5, "DD-r²SCAN": 0.51, "HISS": 0.52, "r²SCAN": 0.49}, "absorbed_light_that_frees_the_carrier_eV": {"HSE06": 5.6, "DD-r²SCAN": 6.16, "HISS": 6.42}, "doubts_on_the_cross_section": "In HSE06 the capture releases over three times its relaxation energy, where one vibration gives far too little, and other routes usually take over. An attractive centre often captures much faster through its hydrogen-like states.", "direct_multiphonon_cross_section_at_300_K_cm²": {"HSE06": "under 1e-24", "DD-r²SCAN": "under 1e-24", "HISS": "under 1e-24", "r²SCAN": "under 1e-24"}, "in_HSE06": {"coupling_eV_per_u½Å": 0.0072, "coupling_taken_at": "Zr_Hf–Cu_i(0)", "Sommerfeld_factor_at_300_K": 15.0}}, "agreement_between_methods": {"the_level_lies": {"in the gap's upper half": "HSE06, DD-r²SCAN, HISS and r²SCAN"}, "the_lower_barrier_on_the_curves_is": {"the electron's": "HSE06, DD-r²SCAN, HISS and r²SCAN"}, "the_electron's_capture_is": {"inverted": "HSE06, DD-r²SCAN and HISS", "not inverted": "r²SCAN"}, "the_hole's_capture_is": {"inverted": "HSE06, DD-r²SCAN, HISS and r²SCAN"}, "range_of_λ_among_the_hybrids_as_percent_of_its_mean": 7}, "atoms_in_HSE06": {"orbital_that_takes_the_carrier": "By Löwdin's projections at x = 0.5 and one k-point, which can make like atoms differ, it has 22% on Zr1 (mostly d), 18% on Hf1 (mostly d), 17% on Cu1 (mostly s), 9% on Hf3 (mostly d) and 6% on O2 (mostly p), and 2% on the half of the atoms that is furthest from the defect.", "bonds_and_near_distances_that_change_most_Å_from_0_to_-1": ["O5–Cu1 2.174 → 2.374", "Cu1–Zr1 2.681 → 2.571", "O5–Hf4 2.112 → 2.034", "O6–Zr1 2.202 → 2.269", "Hf1–O12 2.123 → 2.187", "Hf1–O11 2.156 → 2.216"], "columns": "atom | place at x = 0, in Å from the defect's middle | move to x = 1, in Å | moments at x = 0 and 1, in μB | Bader charges likewise", "nearest_atoms": ["Cu1 | -0.29 1.30 -0.14 | -0.03 -0.05 0.07 | 0.19 0.00 | 0.35 -0.02", "Zr1 | 0.29 -1.30 0.14 | -0.01 0.06 -0.03 | 0.21 0.00 | 2.57 2.48", "O1 | -1.51 2.82 -0.01 | 0.01 -0.03 0.00 | 0.00 0.00 | -1.35 -1.35", "O2 | -1.11 0.02 1.08 | -0.08 -0.08 0.10 | 0.07 0.00 | -1.32 -1.32", "O3 | -1.45 -2.43 -0.11 | -0.01 0.00 -0.01 | 0.01 0.00 | -1.35 -1.35", "O4 | -0.43 -0.77 -1.79 | 0.03 -0.07 -0.07 | 0.04 0.00 | -1.35 -1.35", "O5 | 1.39 2.36 -1.02 | 0.08 0.09 -0.04 | 0.06 0.00 | -1.39 -1.40", "O6 | 0.94 -2.80 1.62 | 0.01 0.00 0.01 | 0.01 0.00 | -1.41 -1.41", "O7 | 2.01 -0.25 -0.85 | 0.07 -0.02 -0.01 | 0.05 0.00 | -1.41 -1.41", "O8 | 1.37 -2.90 -1.00 | 0.01 -0.01 0.00 | 0.00 0.00 | -1.40 -1.40", "O9 | 1.37 -0.26 1.85 | 0.00 0.00 0.01 | 0.01 0.00 | -1.41 -1.41", "O10 | 0.88 2.40 1.60 | -0.01 0.01 0.02 | 0.01 0.00 | -1.41 -1.41", "Hf1 | 0.75 0.81 -2.45 | -0.02 0.03 0.09 | 0.15 0.00 | 2.64 2.57", "Hf2 | -2.78 1.25 0.73 | 0.01 -0.02 0.01 | 0.01 0.00 | 2.72 2.71", "Hf3 | 2.47 1.24 0.62 | -0.06 0.00 -0.04 | 0.06 0.00 | 2.73 2.67", "O11 | 2.30 -0.32 -3.44 | 0.00 0.01 0.00 | 0.00 0.00 | -1.41 -1.41", "Hf4 | 2.95 3.42 -1.98 | 0.04 0.01 -0.03 | 0.02 0.00 | 2.76 2.75", "O12 | -0.04 0.18 -4.32 | 0.00 0.02 0.01 | 0.00 0.00 | -1.36 -1.36"]}, "curves_in_HSE06": {"columns": "x | Q in u½Å | the cell's energy in eV above its own minimum, of Zr_Hf–Cu_i(0) | of Zr_Hf–Cu_i(-1). Brackets mark a point that the curve leaves out, as one charge's electrons are changing their state there or before it, and a dash one that wasn't obtained.", "points": ["-2.61 | -6.55 | 3.284 | –", "-1.71 | -4.28 | 1.238 | –", "-0.99 | -2.49 | 0.549 | (1.813)", "-0.45 | -1.14 | 0.128 | (1.246)", "0.00 | 0.00 | 0.000 | 0.663", "0.25 | 0.63 | 0.042 | 0.388", "0.50 | 1.25 | 0.172 | 0.178", "0.75 | 1.88 | 0.393 | 0.046", "1.00 | 2.51 | 0.707 | 0.000", "1.44 | 3.61 | 1.487 | 0.149", "1.88 | 4.71 | 2.561 | 0.608", "2.32 | 5.82 | 3.952 | 1.405", "2.78 | 6.98 | 5.726 | 2.603"]}, "host_crystal": {"primitive_cell_Å": ["5.1136 0.0000 -0.0068", "0.0000 5.1816 0.0000", "-0.8647 0.0000 5.2237"], "supercell_matrix": [[-1, 2, -1], [1, 2, 1], [2, -1, -1]], "nearest_image_Å": 12.4, "means_over_directions_in_r²SCAN": {"optical_permittivity": 4.55, "static_permittivity": 17.6, "mean_longitudinal_optical_phonon_meV": 83}, "masses_of_one_band_and_valley_in_HSE06": {"electron": {"density_of_states": 1.6, "harmonic_mean": 1.3}, "hole": {"density_of_states": 3.1, "harmonic_mean": 2.7}}}, "notes_on_the_results": {"notes_with_values_in_HSE06_unless_they_name_another_method": ["Zr_Hf–Cu_i(0) is never the lowest charge (a negative U), by at least 0.11 eV: +1 and -1 are equal at 4.78 eV from the valence band's edge."]}, "run_times": ["HSE06 relaxation and search for lower electronic states in our DFT code, 3 runs (145 atoms): 32 to 38 s each on one H100.", "HSE06 in our DFT code: both charges' relaxations, the points of both curves, and the searches for lower electronic states (145 atoms): 280 s on one H100.", "HSE06 relaxation of the perfect supercell, and band edges in the primitive cell, in our DFT code (144 atoms): 19 s on one H200.", "HSE06 electron–phonon couplings with the band edges in our DFT code (145 atoms): 166 s on one H100.", "DD-r²SCAN in our DFT code: both charges' relaxations, the points of both curves, and the searches for lower electronic states (145 atoms): 380 s on one H100.", "DD-r²SCAN relaxation of the perfect supercell, and band edges in the primitive cell, in our DFT code (144 atoms): 17 s on one H200.", "HISS in our DFT code: both charges' relaxations, the points of both curves, and the searches for lower electronic states (145 atoms): 326 s on one H100.", "HISS relaxation of the perfect supercell, and band edges in the primitive cell, in our DFT code (144 atoms): 49 s on one H200.", "r²SCAN in our DFT code: both charges' relaxations, the points of both curves, and the searches for lower electronic states (145 atoms): 1,729 s on 32 vCPUs (AMD EPYC 9755).", "r²SCAN relaxation of the perfect supercell, and band edges in the primitive cell, in our DFT code (144 atoms): 20 s on 32 vCPUs (AMD EPYC)."]}